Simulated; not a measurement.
{"formula": "Ca2(PO4)Cl", "space_group": "Pbcm", "property": "electric field gradients and quadrupole couplings", "method": {"name": "r²SCAN", "program": "dft", "known_error": "In our tests on 74 crystals, 83 quadrupole couplings of various elements lay typically 10% from the measured ones, and within 25% four times in five, though small ones can be far off."}, "notes": ["The gradients are for atoms at rest. Vzz is the tensor's principal value of largest size. A coupling is the size of eQVzz/h, for the isotope's tabulated quadrupole moment Q (Stone, IAEA, INDC(NDS)-0833, 2021). A site's number counts its element's sites in the structure's order.", "The remaining notes are on the crystal's structure and ground state.", "The gap in r²SCAN is typically 20 to 30% too narrow, by our tests."], "values": {"sites": {"Ca1": {"Vzz_1e21_V_per_m2": 2.95, "asymmetry": 0.51, "isotope": "43Ca", "quadrupole_coupling_size_MHz": 2.91, "highest_NQR_line_MHz": 0.606}, "Ca2": {"Vzz_1e21_V_per_m2": 3.38, "asymmetry": 0.32, "isotope": "43Ca", "quadrupole_coupling_size_MHz": 3.33, "highest_NQR_line_MHz": 0.707}, "P": {"Vzz_1e21_V_per_m2": 0.78, "asymmetry": 0.4}, "O1": {"Vzz_1e21_V_per_m2": 7.99, "asymmetry": 0.06, "isotope": "17O", "quadrupole_coupling_size_MHz": 4.95, "highest_NQR_line_MHz": 1.48}, "O2": {"Vzz_1e21_V_per_m2": 7.95, "asymmetry": 0.11, "isotope": "17O", "quadrupole_coupling_size_MHz": 4.92, "highest_NQR_line_MHz": 1.47}, "Cl": {"Vzz_1e21_V_per_m2": -4.32, "asymmetry": 0.24, "Vzz_axis": "at 81° to its shortest bond (to Ca)", "isotope": "35Cl", "quadrupole_coupling_size_MHz": 8.54, "highest_NQR_line_MHz": 4.31}}}, "structure": {"cell": {"a": 6.169, "b": 6.984, "c": 10.798}, "sites": [["Ca", "4c", 0.1323, 0.25, 0], ["Ca", "4d", 0.37, 0.5286, 0.25], ["P", "4c", 0.6358, 0.25, 0], ["O", "8e", 0.217, 0.576, 0.0231], ["O", "8e", 0.4878, 0.2284, 0.6151], ["Cl", "4d", 0.0124, 0.2878, 0.25]], "relaxed_in": "r²SCAN", "starting_structure": "a measured one from the Crystallography Open Database"}, "ground_state": {"method": "r²SCAN", "program": "dft", "energy_above_hull_meV_per_atom": 0, "magnetic_order": "none"}, "notes_on_the_results": {"notes": ["By Löwdin's projections, Cl's p orbital along the axis of Vzz holds 1.90 electrons, and the two across it 1.82 each on average. These counts move charge from anions to cations, so they compare only between sites with like neighbours, and to about 0.03 electron. In our tests an imbalance of under 0.2 electron followed the gradient poorly."]}, "run_times": {"this_property": ["r²SCAN single point with electric field gradients (32 atoms, 90 k-points): 11 s on 16 vCPUs (AMD EPYC).", "r²SCAN single point (32 atoms, 90 k-points): 19 s on 16 vCPUs (AMD EPYC).", "Together these used 8.0 vCPU-minutes."]}}